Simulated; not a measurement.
{"formula": "Fe(SO4)2", "space_group": "C2/m", "property": "altermagnetism and spin splitting", "method": {"name": "r²SCAN+U+rVV10 (U = 2.5 eV on Fe)", "program": "dft", "known_error": "Its classing of a given order agreed with a second analysis for all 137 antiferromagnets in our tests, so it is as sure as the calculated order and structure."}, "notes": ["The remaining notes are on the crystal's structure and ground state.", "In our tests on oxides, the gap in r²SCAN with a U missed measured ones by 0.5 eV on average, and was about as often too wide as too narrow.", "r²SCAN+U+rVV10 can choose the wrong magnetic order, or give one to a crystal that really has none."], "caution": "The crystal's structure or ground state is in some doubt; see the notes after the results.", "values": {"is_altermagnet": false, "largest_spin_moment_within_a_sphere_μB": 3.57}, "structure": {"cell": {"a": 9.191, "b": 6.62, "c": 4.612, "beta": 96.75}, "sites": [["Fe", "2a", 0, 0, 0], ["S", "4i", 0.2014, 0, 0.6581], ["O", "4i", 0.1661, 0, 0.3399], ["O", "4i", 0.3541, 0, 0.7504], ["O", "8j", 0.118, 0.1727, 0.7894]], "relaxed_in": "r²SCAN+U+rVV10 (U = 2.5 eV on Fe)", "starting_structure": "a calculated one from the Alexandria database"}, "ground_state": {"method": "r²SCAN+U+rVV10", "program": "dft", "energy_above_hull_meV_per_atom": 153, "magnetic_order": "antiferromagnetic"}, "notes_on_the_results": {"notes": ["In the calculated order, spins are opposed in all of the Fe–Fe pairs at 4.61 Å and in all at 5.66 Å. The real crystal's pattern can be another.", "It isn't an altermagnet, since a translation takes one spin's atoms to the other's, which makes the two spins' bands the same at every k-point. None of the orders that were searched is one.", "The remaining notes are on the crystal's structure and ground state.", "The crystal's relaxation moved far from the starting structure."]}}